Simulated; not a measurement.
{"material": "amorphous SiO₂/largely crystalline HfO₂ with an oxide layer of 75% Be and 25% In", "family": "dipole layers between amorphous silica and largely crystalline hafnia", "design": {"dopant": "In", "codopant": "Be", "share": 75}, "added_cations_1e14_per_cm2": {"Be": 5.44, "In": 1.81}, "method": "Learned potentials made this structure. NEP89 quenched the two films, and PET-MAD relaxed them, and then, with every mass set to 25 u, melted the middle of the stack at 5000 K, held it at 3200 K for 4.5 ps, cooled it to 1400 K in 9 ps and then to 100 K, and relaxed it. r²SCAN at 500 eV (PAW, Γ point, dipole correction) then relaxed it for up to 12 steps, towards 0.12 eV/Å. Atoms tagged 0 stayed where the potentials put them, and those tagged 2 moved as one body. The undoped stacks' and crystalline oxides' values were calculated beforehand in the DFT code, with the same PAW files. A threshold shift is the vacuum step of a blank, which is the same stack with a layer of HfO₂, less this stack's.", "check_against_measurements": "This method missed its check: for six elements, differences between mean shifts were 0.32 V off, where 0.25 was allowed and predicting no change gives 0.44. That supports a large change's direction, and not its size. The other quantities are unchecked. No measured shift was compared for Be. No measured shift was compared for In.", "limits": "There is no silicon channel, gate metal or fixed charge, and the layer was put at the interface by hand. The potentials have no explicit long-range electrostatics. PET-MAD's energies favour large dipoles more than r²SCAN's do, so it probably exaggerates differences between layers. The slab's free faces can set its gap. The melt's height is fixed by an assumed volume for each oxide, which the added thickness mostly repeats.", "note": "This is one small glass. Its step scatters from glass to glass by 0.6 to 1.2 V, depending on the layer, so only the mean of many is a prediction. A state's shares are as the DFT code divides it among the atoms, and another division would give other shares.", "zero_of_the_shifts": "The blank only adds HfO₂ to HfO₂, which should shift nothing, yet its vacuum step lies 0.26 ± 0.05 V from that of the stack with no layer, for an unknown cause. So the zero of these shifts is unsure by about that much, and those from the blank were mostly more negative than the measured ones.", "threshold_shift_of_all_cells_V": {"mean": 0.143, "standard_error": 0.076, "cells": 128, "mean_from_the_stack_with_no_layer": 0.407}, "r2SCAN": {"vacuum_step_hafnia_less_silica_eV": -0.433, "slab_gap_eV": 3.119, "highest_filled_state_shares": {"O": 0.96, "Si": 0.0, "Hf": 0.04, "In": 0.0, "Be": 0.0}, "lowest_empty_state_shares": {"O": 0.55, "Si": 0.04, "Hf": 0.05, "In": 0.34, "Be": 0.03}, "threshold_shift_V": -1.06, "largest_force_left_eV_per_angstrom": 0.068, "dopants": {"Be": {"effective_coordination_number": 3.19, "oxygen_bond_angstrom": 1.58, "share_of_its_oxygens_on_Si": 0.41, "share_of_its_oxygens_on_Hf": 0.65}, "In": {"effective_coordination_number": 4.15, "oxygen_bond_angstrom": 2.074, "share_of_its_oxygens_on_Si": 0.5, "share_of_its_oxygens_on_Hf": 0.38}}, "Si_O_Si_bridges": 42, "oxygens_on_one_Si": 12, "O_O_bonds": 0}, "HSE06_on_that_structure": {"vacuum_step_hafnia_less_silica_eV": -0.489, "slab_gap_eV": 4.207}, "structure_from_the_learned_potentials": {"cell_angstrom": [10.5, 10.5, 28.0], "elements": "O Si Si O O Si Si O O Si O O Si O O O O O Si O O O O O O O O O Si O O Si O O O Si Si O O O Si O O O Si O O Si O O Si Si Si O Si O O O O Si O O Si Si Si O Si Si O O O O Hf Hf O Hf Hf O O O Hf Hf O O O O O O O O O O Hf O O O Hf Hf Hf O O O O O O Hf O Hf O O O O O O O O O Hf Hf Hf O O O Hf O O O Hf O O Hf Hf Hf O O Hf O O Hf O O Hf O Hf O O O In Be Be O Be Be Be O O O O O Be In", "tags": "10001011111010010011000010101010111011110000100001011100011010100010011012111211221212221212222112122111222112121122222121111112121121222211112211111111111111111", "positions_angstrom": [[0.057, 0.263, 9.881], [2.773, 7.508, 6.153], [5.548, 6.995, 6.957], [3.584, 1.217, 7.898], [4.013, 10.302, 10.256], [3.217, 6.475, 8.664], [10.177, 5.209, 10.672], [0.698, 4.483, 13.686], [4.93, 2.263, 9.912], [5.73, 10.25, 13.311], [8.239, 2.397, 9.465], [2.497, 7.604, 7.753], [3.457, 9.848, 11.76], [8.548, 8.969, 5.995], [0.393, 4.509, 6.732], [8.816, 9.17, 11.278], [6.854, 7.806, 7.469], [10.115, 5.268, 9.095], [3.72, 1.232, 9.506], [5.295, 6.025, 12.348], [9.142, 8.653, 8.566], [6.147, 5.694, 6.196], [2.276, 0.732, 5.766], [8.913, 0.657, 7.533], [1.132, 5.118, 11.198], [10.33, 0.14, 5.388], [1.892, 10.287, 11.745], [8.212, 4.478, 7.439], [1.129, 0.978, 10.903], [4.796, 1.503, 5.616], [9.146, 4.1, 11.267], [2.027, 4.667, 6.686], [3.2, 6.844, 10.242], [0.532, 2.018, 11.964], [2.284, 1.755, 10.05], [0.05, 9.358, 8.986], [5.277, 3.818, 9.651], [3.718, 8.37, 12.297], [6.784, 7.878, 10.244], [10.472, 8.26, 12.906], [6.69, 4.342, 6.896], [7.545, 0.778, 5.272], [4.416, 7.71, 6.001], [2.776, 3.269, 6.276], [7.308, 9.32, 10.71], [5.593, 3.934, 8.039], [2.401, 5.958, 5.718], [9.656, 5.201, 7.548], [9.346, 6.672, 6.937], [6.481, 9.796, 12.002], [8.824, 0.057, 6.0], [0.427, 9.176, 14.189], [10.011, 8.125, 11.388], [0.557, 8.289, 10.144], [1.202, 10.078, 6.093], [2.55, 5.073, 8.174], [4.798, 6.534, 8.318], [9.387, 6.586, 11.233], [4.201, 4.653, 10.504], [6.364, 1.635, 6.029], [6.737, 4.292, 10.365], [6.475, 1.238, 7.611], [7.898, 3.166, 10.842], [3.366, 1.736, 6.383], [7.773, 1.135, 8.595], [0.888, 9.844, 7.684], [3.874, 5.995, 11.484], [8.456, 7.984, 7.261], [6.737, 3.186, 5.784], [2.851, 6.017, 12.784], [7.298, 10.477, 9.608], [1.851, 8.677, 5.5], [4.602, 8.338, 18.743], [4.458, 2.058, 22.302], [8.319, 0.957, 16.492], [10.086, 10.365, 16.94], [1.192, 3.174, 18.649], [2.706, 0.909, 22.726], [1.091, 6.988, 16.744], [6.137, 7.188, 17.956], [2.704, 9.975, 21.199], [6.21, 9.974, 21.197], [9.456, 2.824, 14.863], [4.457, 3.311, 20.72], [5.016, 1.478, 16.515], [6.209, 8.601, 22.667], [9.708, 8.6, 22.678], [7.968, 8.563, 20.716], [3.926, 7.367, 14.976], [2.705, 6.162, 22.727], [3.545, 6.91, 17.711], [4.457, 0.586, 20.911], [9.705, 4.72, 21.203], [7.957, 5.839, 20.907], [6.208, 0.909, 22.725], [9.015, 5.101, 16.141], [7.836, 8.389, 18.558], [4.457, 7.308, 22.299], [0.7, 2.27, 13.95], [0.949, 8.562, 20.716], [7.96, 3.313, 20.718], [9.776, 4.147, 18.678], [7.028, 3.348, 17.006], [3.657, 4.375, 16.646], [0.956, 0.59, 20.91], [2.704, 4.722, 21.206], [4.456, 5.836, 20.912], [3.327, 0.532, 17.427], [3.138, 9.783, 18.976], [6.209, 3.35, 22.673], [1.73, 10.064, 16.68], [7.959, 0.589, 20.907], [7.327, 8.908, 16.599], [10.006, 8.927, 15.498], [0.956, 3.311, 20.723], [2.703, 8.602, 22.667], [6.207, 6.161, 22.726], [7.959, 2.056, 22.301], [6.207, 4.722, 21.202], [5.42, 3.649, 15.98], [4.458, 8.561, 20.716], [4.263, 0.28, 12.882], [5.965, 5.641, 15.343], [6.544, 0.191, 16.036], [4.507, 9.242, 16.82], [9.428, 9.708, 18.642], [9.077, 6.91, 18.538], [7.959, 7.308, 22.298], [2.294, 2.558, 15.06], [9.703, 3.348, 22.677], [10.248, 5.803, 17.49], [2.537, 8.132, 16.264], [0.954, 7.309, 22.3], [2.469, 4.756, 19.041], [9.704, 6.157, 22.728], [9.707, 9.97, 21.201], [9.707, 0.905, 22.728], [0.955, 5.837, 20.912], [5.712, 7.535, 15.931], [6.188, 9.631, 19.083], [10.486, 1.765, 17.586], [8.98, 3.032, 16.855], [2.707, 3.351, 22.678], [0.956, 2.055, 22.305], [6.479, 1.007, 14.101], [2.732, 2.006, 18.443], [7.364, 2.348, 12.063], [9.251, 4.846, 14.103], [6.107, 5.196, 13.765], [6.568, 2.39, 13.333], [5.848, 3.57, 14.005], [3.215, 5.368, 17.839], [1.552, 5.197, 12.64], [3.145, 7.595, 13.551], [1.915, 8.494, 14.342], [1.051, 4.138, 16.837], [0.438, 0.296, 14.147], [7.593, 5.564, 13.247], [5.917, 9.208, 14.552], [2.318, 3.732, 16.032], [7.122, 6.278, 11.372]]}, "structure_after_r2SCAN": {"cell_angstrom": [10.5, 10.5, 28.0], "elements": "O Si Si O O Si Si O O Si O O Si O O O O O Si O O O O O O O O O Si O O Si O O O Si Si O O O Si O O O Si O O Si O O Si Si Si O Si O O O O Si O O Si Si Si O Si Si O O O O Hf Hf O Hf Hf O O O Hf Hf O O O O O O O O O O Hf O O O Hf Hf Hf O O O O O O Hf O Hf O O O O O O O O O Hf Hf Hf O O O Hf O O O Hf O O Hf Hf Hf O O Hf O O Hf O O Hf O Hf O O O In Be Be O Be Be Be O O O O O Be In", "tags": "10001011111010010011000010101010111011110000100001011100011010100010011012111211221212221212222112122111222112121122222121111112121121222211112211111111111111111", "positions_angstrom": [[0.047, 0.256, 9.876], [2.773, 7.508, 6.153], [5.548, 6.995, 6.957], [3.584, 1.217, 7.898], [4.0, 10.265, 10.226], [3.217, 6.475, 8.664], [10.166, 5.175, 10.67], [0.681, 4.415, 13.686], [4.929, 2.235, 9.908], [5.706, 10.173, 13.269], [8.241, 2.397, 9.45], [2.497, 7.604, 7.753], [3.444, 9.807, 11.731], [8.548, 8.969, 5.995], [0.393, 4.509, 6.732], [8.816, 9.136, 11.251], [6.854, 7.806, 7.469], [10.115, 5.268, 9.095], [3.718, 1.209, 9.506], [5.27, 5.988, 12.323], [9.142, 8.653, 8.566], [6.147, 5.694, 6.196], [2.276, 0.732, 5.766], [8.913, 0.657, 7.533], [1.119, 5.063, 11.194], [10.33, 0.14, 5.388], [1.882, 10.25, 11.712], [8.212, 4.478, 7.439], [1.128, 0.958, 10.898], [4.796, 1.503, 5.616], [9.133, 4.07, 11.262], [2.027, 4.667, 6.686], [3.186, 6.825, 10.24], [0.527, 1.992, 11.955], [2.284, 1.732, 10.046], [0.05, 9.358, 8.986], [5.269, 3.793, 9.651], [3.696, 8.332, 12.282], [6.806, 7.832, 10.205], [10.485, 8.205, 12.851], [6.69, 4.342, 6.896], [7.545, 0.778, 5.272], [4.416, 7.71, 6.001], [2.776, 3.269, 6.276], [7.312, 9.282, 10.675], [5.593, 3.934, 8.039], [2.401, 5.958, 5.718], [9.656, 5.201, 7.548], [9.346, 6.672, 6.937], [6.461, 9.727, 11.959], [8.824, 0.057, 6.0], [0.398, 9.122, 14.139], [10.011, 8.088, 11.347], [0.563, 8.268, 10.111], [1.202, 10.078, 6.093], [2.55, 5.073, 8.174], [4.798, 6.534, 8.318], [9.381, 6.556, 11.211], [4.172, 4.622, 10.48], [6.364, 1.635, 6.029], [6.718, 4.249, 10.378], [6.475, 1.238, 7.611], [7.888, 3.134, 10.843], [3.366, 1.736, 6.383], [7.773, 1.135, 8.595], [0.888, 9.844, 7.684], [3.851, 5.954, 11.473], [8.456, 7.984, 7.261], [6.737, 3.186, 5.784], [2.822, 5.965, 12.761], [7.304, 10.464, 9.596], [1.851, 8.677, 5.5], [4.474, 8.193, 18.677], [4.319, 1.857, 22.23], [8.196, 0.838, 16.446], [9.956, 10.229, 16.878], [1.071, 2.986, 18.591], [2.568, 0.709, 22.654], [0.942, 6.809, 16.502], [6.009, 7.027, 17.866], [2.566, 9.775, 21.126], [6.071, 9.773, 21.125], [9.376, 2.72, 14.815], [4.318, 3.11, 20.648], [4.917, 1.341, 16.433], [6.071, 8.4, 22.595], [9.569, 8.4, 22.606], [7.83, 8.362, 20.643], [3.847, 7.247, 14.949], [2.566, 5.962, 22.655], [3.353, 6.775, 17.709], [4.319, 0.386, 20.839], [9.566, 4.52, 21.131], [7.818, 5.638, 20.835], [6.07, 0.708, 22.653], [8.927, 4.964, 16.121], [7.724, 8.201, 18.504], [4.318, 7.108, 22.227], [0.657, 2.205, 13.95], [0.81, 8.362, 20.643], [7.821, 3.112, 20.646], [9.656, 3.966, 18.601], [6.894, 3.234, 16.939], [3.582, 4.269, 16.621], [0.818, 0.389, 20.838], [2.565, 4.521, 21.133], [4.317, 5.635, 20.84], [3.216, 0.384, 17.334], [3.024, 9.634, 18.892], [6.07, 3.15, 22.601], [1.596, 9.906, 16.642], [7.821, 0.389, 20.835], [7.254, 8.756, 16.534], [9.897, 8.856, 15.382], [0.817, 3.111, 20.651], [2.564, 8.401, 22.595], [6.068, 5.96, 22.654], [7.821, 1.856, 22.228], [6.068, 4.522, 21.13], [5.302, 3.501, 15.902], [4.32, 8.36, 20.643], [4.255, 0.245, 12.835], [5.875, 5.509, 15.283], [6.441, 0.042, 16.007], [4.415, 9.102, 16.757], [9.292, 9.545, 18.566], [9.006, 6.755, 18.474], [7.82, 7.108, 22.226], [2.28, 2.436, 15.033], [9.564, 3.148, 22.604], [10.193, 5.647, 17.443], [2.419, 7.977, 16.221], [0.815, 7.109, 22.227], [2.324, 4.587, 18.975], [9.565, 5.956, 22.655], [9.569, 9.77, 21.128], [9.568, 0.705, 22.656], [0.816, 5.636, 20.839], [5.649, 7.407, 15.858], [6.074, 9.451, 19.01], [10.384, 1.62, 17.485], [8.847, 2.899, 16.818], [2.568, 3.151, 22.606], [0.818, 1.855, 22.233], [6.468, 0.903, 14.075], [2.619, 1.841, 18.36], [7.388, 2.272, 12.048], [9.222, 4.753, 14.091], [6.083, 5.067, 13.746], [6.58, 2.282, 13.314], [5.819, 3.454, 13.936], [3.094, 5.225, 17.806], [1.531, 5.13, 12.639], [3.104, 7.552, 13.532], [1.891, 8.462, 14.3], [0.977, 3.987, 16.783], [0.417, 0.236, 14.1], [7.561, 5.482, 13.238], [5.846, 9.097, 14.48], [2.262, 3.605, 16.014], [7.106, 6.263, 11.395]]}, "run_times": ["melt and quench of 2 cells with the learned potential PET-MAD, 64 runs (161 atoms): 4,097 to 6,039 s each on 4 vCPUs (AMD EPYC).", "r²SCAN relaxation, 128 runs (161 atoms): 120 to 942 s each on 16 vCPUs (AMD EPYC, Intel Xeon).", "HSE06 single point, 4 runs (161 atoms): 430 to 622 s each on 16 vCPUs (AMD EPYC)."]}